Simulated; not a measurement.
{"property": "adsorption energy", "adsorbate": "CHF3", "adsorbate_name": "trifluoromethane", "adsorbate_formula": "CHF3", "surface": "bare amorphous InGaZnO₄", "series": ["Adsorption of the fluoromethanes on bare amorphous InGaZnO₄, changing the number of F", "Adsorption of compounds of C on bare amorphous InGaZnO₄, changing the ligands"], "definition": "The energy of the slab with one adsorbate, less those of the relaxed clean slab and the free adsorbate, so that a negative one means binding. It has no zero-point, thermal or spin–orbit term.", "method": "Plane-wave PAW DFT, with a dipole correction and Gaussian smearing of 0.01 eV, extrapolated to none. r²SCAN+rVV10 relaxed the slabs at a cutoff of 570 eV with the Γ point. rev-vdW-DF2, RPBE-D3, HSE06-D3 and ωB97M-V are self-consistent single points on those structures, at 510 eV (570 for ωB97M-V). D3 is the dftd3 library's, with zero damping for RPBE and Becke–Johnson damping for HSE06. The free adsorbate is in a box, at Γ. The DFT code's cutoffs are the middle of a smooth edge, and its single points have its search for lower electronic states. The slab's runs have no spin, and that with the adsorbate was tested for a magnetic state.", "slab": "The slab was cut from a glass that the learned potential PET-MAD-S 1.6 quenched from the melt, and that r²SCAN+rVV10 relaxed to zero stress. Its lower part is held, and carries three split water molecules. That potential placed the water, and annealed the slab, and r²SCAN+rVV10 then chose among several forms. Its cell has 51 O, 12 Zn, 12 In, 12 Ga and 6 H, and one adsorbate on one side, which is 0.86 per nm².", "search": "The learned potential PET-MAD with D3 and another learned potential proposed poses from 208 starts and 48 further moves. DFT took a few steps in 10 trials, and went on to relax 3. The search was for the whole molecule, and didn't look for its reactions, whose products may lie much lower. Starts were put in contact, so a barrier may lie between the gas and a structure here.", "known_errors": "Against 25 measured energies of small molecules on bare MgO, TiO₂ and ZnO, r²SCAN+rVV10 passed our check. It missed them by 0.12 eV on average (20% of their mean), always binding too strongly, and changes between like cases by 0.08 eV (23%). The other methods' errors in the energies were 9% in rev-vdW-DF2, 17% in RPBE-D3, 24% in HSE06-D3 and 19% in ωB97M-V. None of those adsorbates had F, so this case counts as unchecked. In 76 adsorptions of molecules on silicon and, less often, its oxide and nitride, mostly weak ones, the mean differences from our values corrected to CCSD(T) were 8% (0.05 eV) for r²SCAN+rVV10, 10% for rev-vdW-DF2, 12% for ωB97M-V, 15% for RPBE-D3 and 17% for HSE06-D3. In 70 random cases, two searches that were at least as thorough as this one differed by over 0.05 eV in five (by up to 1.2 eV, or about 50%), and in a sixth only one of them found a minimum with the molecule whole. So a lower structure is missed in a few per cent or more. In 25 cases, 1.3 to 2 times the area moved the energy by 0.02 eV on average (1%), and 0.19 at most. In 27 cases on nine crystalline faces, a slab half as thick again moved it by 0.01 eV on average (1%) and 0.08 at most, but on rutile TiO₂(110) the thickness moved it by up to 0.3 eV (12%). ", "notes": ["This is one patch of 1.2 nm² of one glass, whose sites differ from each other and from other patches'."], "adsorption_energy_eV": {"r²SCAN+rVV10": -0.75, "rev-vdW-DF2": -0.54, "RPBE-D3": -0.47, "HSE06-D3": -0.62, "ωB97M-V": -0.74}, "agreement": "The 5 functionals agree on the sign. They span 0.28 eV, or 37% of r²SCAN+rVV10's value.", "log10_of_the_desorption_rate_per_s": {"about": "Only an estimate, which takes the binding energy for the barrier. Its prefactor of 1e16 per second is assumed, and could be off by two or three powers of ten. Each 0.1 eV of error in the energy is about another, and r²SCAN+rVV10 mostly binds too strongly, so the true rate is probably higher, and may lie outside the range. A reaction may come first.", "150 °C": {"r²SCAN+rVV10": 7, "range_over_the_functionals": [7, 10]}, "300 °C": {"r²SCAN+rVV10": 9, "range_over_the_functionals": [9, 12]}}, "in_r²SCAN+rVV10": {"geometry": {"about": "A bond here is a distance within 0.4 Å of the sum of two covalent radii, or 0.3 Å with H, and a partial one within about 0.7 Å.", "binding": "Its F is near enough to the surface's Zn for a long or partial bond.", "bonds_to_the_surface": {"adsorbate F (which had bonds to 1 C) to surface Zn (which had bonds to 3 O)": {"ang": [2.28], "bond_index_ICOBI": [0.06]}}, "height_of_its_lowest_F_over_the_outermost_O_ang": 0.32, "its_most_changed_bonds_free_and_adsorbed_ang": {"C–F": [[1.338, 1.39], [1.339, 1.317], [1.338, 1.347]], "C–H": [[1.091, 1.091]]}, "largest_move_in_the_slab_but_for_H_ang": {"Zn": 0.08}, "shortest_distance_to_its_periodic_images_ang": 8.74}, "parts_of_the_energy_eV": {"straining_the_slab": 0.03, "straining_the_adsorbate": 0.06, "joining_the_two_in_those_shapes": -0.84}, "rVV10's_term_within_the_whole_eV": -0.2, "bader_charges_e": {"net_on_the_adsorbate's_atoms": -0.02, "at_its_closest_bonds_before_and_after": {"adsorbate F (which had bonds to 1 C)": [-0.67, -0.68], "surface Zn (which had bonds to 3 O)": [1.28, 1.31]}}, "dipole_of_the_free_adsorbate_debye": 1.56, "shift_of_the_vacuum_level_on_adsorption_eV": -0.13, "vibrations": {"about": "Harmonic and unscaled. The slab is fixed. Modes against the surface are rough, and those under 100 cm⁻¹ aren't listed.", "free_per_cm": [3102, 1376, 1375, 1133, 1128, 1125, 696, 503, 503], "adsorbed_per_cm": [3116, 1407, 1328, 1185, 1092, 948, 683, 504, 488, 148], "change_of_zero_point_energy_on_adsorption_eV": 0.02}, "other_relaxed_structures": [{"binding": "Its F is near enough to the surface's Zn for a long or partial bond.", "closest_bonds": ["adsorbate F (which had bonds to 1 C) to surface Zn (which had bonds to 3 O), 2.23 Å"], "energy_from_the_same_zero_eV": -0.69}], "structure": {"about": "In Å, from the slab's nearest atom, with z along the outward normal.", "cell_ang": [[10.829, 0.0, 0.0], [0.318, 10.751, 0.0], [0.0, 0.0, 28.0]], "adsorbate": ["C -0.77 -2.75 0.90", "H -1.08 -1.80 0.46", "F 0.53 -2.99 0.64", "F -1.46 -3.81 0.32", "F -0.97 -2.84 2.20"], "nearest_atoms_of_the_slab": ["O 0.00 0.00 0.00", "Zn -2.24 -3.69 -1.82", "O -1.88 -1.84 -1.93", "In 1.52 -0.73 -1.10", "O -0.91 -4.96 -2.46", "O 0.93 -2.29 -2.33", "Zn 1.12 -4.13 -2.30", "Ga -0.53 1.24 -1.17", "Zn 0.06 -6.49 -1.48", "O -4.12 -3.92 -2.08", "Ga -3.00 -0.40 -2.30", "O -2.42 1.16 -1.49", "O 1.75 -5.81 -1.64"]}}, "orbital_levels_from_the_vacuum_eV": {"about": "A thin slab's edges differ from a thick crystal's, and may be those of either face. An empty level within 1.2 eV of the vacuum is left out.", "r²SCAN+rVV10": {"clean_slab_over_the_whole_zone": {"highest_filled": -7.22, "lowest_empty": -5.28}, "free_adsorbate": {"highest_filled": -9.95}, "with_the_adsorbate_on_the_mesh": {"highest_filled": -7.2, "lowest_empty": -5.14, "shares_of_those_on_the_adsorbate": [0.0, 0.01]}}, "HSE06": {"clean_slab_over_the_whole_zone": {"highest_filled": -8.01, "lowest_empty": -4.99}, "free_adsorbate": {"highest_filled": -11.04}, "with_the_adsorbate_on_the_mesh": {"highest_filled": -8.04, "lowest_empty": -4.86, "shares_of_those_on_the_adsorbate": [0.0, 0.01]}}}, "runs_below": "They are those on the slab with its adsorbate, and any that ran out of memory. The references' had like inputs, and are left out with their warnings. The first steps were stopped after six on purpose, which the DFT code can call a failure.", "run_times": ["relaxations with a learned potential, and not DFT (98 atoms): 29 s on one shared H100.", "search for poses with the learned potential PET-MAD-S 1.6.0 and D3 (98 atoms): 924 s on 16 vCPUs (AMD EPYC).", "r²SCAN+rVV10 first steps from several poses in the DFT code, 3 runs (98 atoms): 210 to 264 s each on 8 vCPUs (AMD EPYC, Intel Xeon).", "r²SCAN+rVV10 relaxation, 3 runs (98 atoms): 49 to 199 s each on 8 vCPUs (AMD EPYC, Intel Xeon).", "r²SCAN+rVV10 forces at displaced structures, for vibrations, in the DFT code (98 atoms): 1,142 s on 8 vCPUs (AMD EPYC).", "r²SCAN+rVV10 single point, 2 runs (98 atoms): 143 to 453 s each on 8 vCPUs (Intel Xeon).", "rev-vdW-DF2 and RPBE single points (98 atoms): 47 s on 8 vCPUs (AMD EPYC).", "HSE06 single point (98 atoms): 309 s on 8 vCPUs (AMD EPYC).", "ωB97M-V single point (98 atoms): 1,171 s on 8 vCPUs (Intel Xeon)."]}